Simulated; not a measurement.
{"material": "amorphous SiO₂/largely crystalline HfO₂ with an oxide layer of 75% Rb and 25% Nb", "family": "dipole layers between amorphous silica and largely crystalline hafnia", "design": {"dopant": "Nb", "codopant": "Rb", "share": 75}, "added_cations_1e14_per_cm2": {"Nb": 1.81, "Rb": 5.44}, "method": "Learned potentials made this structure. NEP89 quenched the two films, and PET-MAD relaxed them, and then, with every mass set to 25 u, melted the middle of the stack at 5000 K, held it at 3200 K for 4.5 ps, cooled it to 1400 K in 9 ps and then to 100 K, and relaxed it. r²SCAN at 500 eV (PAW, Γ point, dipole correction) then relaxed it for up to 12 steps, towards 0.12 eV/Å. Atoms tagged 0 stayed where the potentials put them, and those tagged 2 moved as one body. The undoped stacks' and crystalline oxides' values were calculated beforehand in the DFT code, with the same PAW files. A threshold shift is the vacuum step of a blank, which is the same stack with a layer of HfO₂, less this stack's.", "check_against_measurements": "This method missed its check: for six elements, differences between mean shifts were 0.32 V off, where 0.25 was allowed and predicting no change gives 0.44. That supports a large change's direction, and not its size. The other quantities are unchecked. No measured shift was compared for Nb. No measured shift was compared for Rb.", "limits": "There is no silicon channel, gate metal or fixed charge, and the layer was put at the interface by hand. The potentials have no explicit long-range electrostatics. PET-MAD's energies favour large dipoles more than r²SCAN's do, so it probably exaggerates differences between layers. The slab's free faces can set its gap. The melt's height is fixed by an assumed volume for each oxide, which the added thickness mostly repeats.", "note": "This is one small glass. Its step scatters from glass to glass by 0.6 to 1.2 V, depending on the layer, so only the mean of many is a prediction. A state's shares are as the DFT code divides it among the atoms, and another division would give other shares.", "zero_of_the_shifts": "The blank only adds HfO₂ to HfO₂, which should shift nothing, yet its vacuum step lies 0.26 ± 0.05 V from that of the stack with no layer, for an unknown cause. So the zero of these shifts is unsure by about that much, and those from the blank were mostly more negative than the measured ones.", "threshold_shift_of_all_cells_V": {"mean": -1.664, "standard_error": 0.115, "cells": 126, "mean_from_the_stack_with_no_layer": -1.396}, "r2SCAN": {"vacuum_step_hafnia_less_silica_eV": 0.377, "slab_gap_eV": 3.346, "highest_filled_state_shares": {"Si": 0.0, "O": 0.95, "Hf": 0.05, "Rb": 0.0, "Nb": 0.0}, "lowest_empty_state_shares": {"Si": 0.0, "O": 0.31, "Hf": 0.07, "Rb": 0.01, "Nb": 0.61}, "threshold_shift_V": -2.172, "largest_force_left_eV_per_angstrom": 0.234, "dopants": {"Nb": {"effective_coordination_number": 5.15, "oxygen_bond_angstrom": 1.966, "share_of_its_oxygens_on_Si": 0.18, "share_of_its_oxygens_on_Hf": 0.73}, "Rb": {"effective_coordination_number": 5.5, "oxygen_bond_angstrom": 2.974, "share_of_its_oxygens_on_Si": 0.67, "share_of_its_oxygens_on_Hf": 0.37}}, "Si_O_Si_bridges": 44, "oxygens_on_one_Si": 8, "O_O_bonds": 0}, "structure_from_the_learned_potentials": {"cell_angstrom": [10.5, 10.5, 30.0], "elements": "Si O O Si O O Si O O O O O O O O O O O Si Si O Si O O O O Si Si O O Si O O Si Si O Si O Si Si O O O O Si Si O O O O O O O Si Si O O O Si Si Si O O Si O O O Si O O O Si O O O O Hf O O O O Hf O O O O Hf O O O O O O Hf O Hf O O Hf O O O O Hf Hf Hf Hf Hf O Hf Hf Hf Hf O Hf Hf Hf O Hf O O O O Hf O Hf O O O O O O O O O O Hf O O Hf O Hf O O O Rb Rb Rb O Rb O Rb Nb Rb O O O O Nb O", "tags": "0010011010001101100100001001101110110010011110000110110111001001011101011112112111121122221212222122122211212111212211221112211122121222112221121111111111111111", "positions_angstrom": [[9.808, 4.388, 6.28], [6.827, 3.411, 8.074], [9.397, 6.758, 12.394], [0.954, 9.727, 6.728], [6.502, 7.398, 5.732], [4.932, 6.992, 10.159], [2.967, 4.433, 9.429], [2.878, 5.903, 8.636], [8.526, 7.569, 10.075], [0.759, 0.532, 5.742], [5.803, 4.938, 6.284], [9.678, 7.114, 7.736], [4.971, 8.69, 12.331], [3.392, 1.586, 11.949], [9.866, 4.404, 7.895], [2.884, 8.309, 9.375], [9.122, 1.399, 12.385], [4.779, 7.23, 7.569], [6.358, 0.833, 6.716], [1.239, 3.83, 16.396], [8.28, 4.0, 5.886], [10.03, 7.358, 6.173], [0.396, 3.266, 5.788], [7.738, 0.859, 7.615], [6.33, 4.601, 10.478], [0.888, 8.255, 6.047], [6.811, 3.658, 6.478], [9.82, 6.955, 10.872], [2.256, 9.78, 11.473], [4.859, 0.7, 7.432], [10.408, 4.174, 9.381], [2.859, 7.194, 11.758], [5.325, 3.416, 12.651], [3.263, 0.778, 7.866], [5.832, 3.5, 9.371], [5.111, 5.979, 12.505], [3.914, 7.117, 8.912], [10.159, 9.804, 7.75], [4.362, 2.794, 11.498], [6.037, 6.415, 6.927], [4.265, 3.652, 8.893], [3.37, 4.072, 11.031], [5.483, 2.228, 10.384], [1.496, 3.808, 9.284], [4.556, 7.312, 11.757], [0.844, 1.93, 6.593], [7.196, 6.24, 8.086], [6.655, 10.052, 5.735], [10.175, 5.834, 5.606], [0.925, 1.442, 10.95], [10.306, 5.566, 10.221], [2.39, 1.992, 7.156], [0.539, 8.0, 10.749], [2.378, 0.79, 10.92], [7.415, 8.677, 6.129], [0.729, 7.626, 14.694], [9.605, 3.109, 10.282], [3.11, 0.88, 9.476], [9.21, 0.554, 8.262], [8.287, 7.394, 8.504], [9.781, 1.621, 10.99], [6.299, 2.237, 5.871], [8.869, 8.301, 5.485], [2.121, 8.305, 10.818], [10.222, 1.77, 7.792], [7.506, 4.97, 12.862], [0.967, 2.367, 15.71], [6.102, 4.777, 12.11], [7.6, 8.695, 7.771], [9.121, 0.56, 9.867], [2.43, 9.941, 7.396], [8.283, 6.279, 13.539], [2.704, 2.619, 20.346], [9.771, 5.473, 20.808], [6.365, 5.428, 20.874], [6.327, 8.988, 24.504], [6.403, 4.063, 19.367], [2.865, 7.986, 20.664], [2.828, 8.991, 24.506], [9.832, 2.747, 20.633], [1.151, 5.133, 19.115], [9.542, 9.117, 18.385], [0.859, 10.28, 19.008], [4.573, 6.585, 22.502], [8.048, 5.376, 18.861], [4.575, 8.22, 18.76], [4.571, 2.587, 24.078], [9.825, 6.549, 24.463], [1.075, 9.31, 22.693], [2.825, 3.736, 24.515], [9.9, 7.905, 20.052], [6.322, 1.294, 24.449], [4.736, 5.456, 18.869], [2.825, 10.425, 22.972], [1.067, 1.34, 22.493], [6.327, 10.426, 22.976], [4.571, 1.335, 22.492], [4.686, 0.163, 18.924], [9.826, 10.429, 22.979], [9.827, 8.993, 24.51], [6.373, 2.649, 20.765], [4.576, 9.308, 22.687], [8.075, 1.338, 22.496], [4.577, 7.841, 24.082], [0.913, 1.368, 20.372], [8.14, 1.489, 20.362], [1.072, 2.587, 24.083], [3.065, 4.189, 19.116], [6.32, 3.736, 24.505], [1.157, 6.776, 20.294], [8.116, 6.804, 20.308], [9.78, 4.113, 19.1], [8.078, 7.842, 24.083], [6.33, 7.949, 20.705], [6.323, 5.176, 22.982], [2.824, 5.177, 22.988], [4.578, 6.84, 20.394], [7.446, 7.441, 14.135], [1.076, 7.844, 24.088], [9.823, 1.297, 24.453], [2.664, 10.191, 17.225], [2.794, 0.112, 20.681], [4.762, 2.953, 18.86], [9.825, 5.179, 22.989], [8.078, 6.588, 22.5], [1.04, 0.874, 17.161], [9.75, 0.229, 20.914], [6.362, 0.177, 20.879], [8.076, 4.061, 22.695], [8.079, 9.31, 22.69], [2.954, 5.452, 20.84], [2.825, 6.548, 24.459], [8.031, 0.046, 18.845], [2.821, 1.294, 24.444], [1.074, 4.063, 22.701], [6.328, 6.546, 24.453], [6.294, 9.413, 19.312], [2.578, 3.701, 17.264], [4.57, 4.059, 22.69], [8.073, 2.59, 24.082], [9.822, 3.738, 24.515], [4.551, 1.549, 20.345], [0.561, 2.287, 18.522], [1.071, 6.59, 22.505], [9.803, 7.482, 17.1], [6.299, 6.686, 16.591], [8.672, 2.685, 15.128], [9.269, 9.568, 14.034], [1.715, 7.886, 18.532], [6.67, 10.156, 10.942], [7.722, 8.083, 18.602], [1.292, 4.783, 12.784], [2.858, 9.312, 19.005], [3.159, 9.183, 14.455], [8.025, 2.888, 18.783], [10.005, 10.289, 16.709], [1.526, 5.116, 15.406], [10.303, 4.396, 17.019], [0.052, 6.412, 15.792], [9.214, 5.55, 14.687]]}, "structure_after_r2SCAN": {"cell_angstrom": [10.5, 10.5, 30.0], "elements": "Si O O Si O O Si O O O O O O O O O O O Si Si O Si O O O O Si Si O O Si O O Si Si O Si O Si Si O O O O Si Si O O O O O O O Si Si O O O Si Si Si O O Si O O O Si O O O Si O O O O Hf O O O O Hf O O O O Hf O O O O O O Hf O Hf O O Hf O O O O Hf Hf Hf Hf Hf O Hf Hf Hf Hf O Hf Hf Hf O Hf O O O O Hf O Hf O O O O O O O O O O Hf O O Hf O Hf O O O Rb Rb Rb O Rb O Rb Nb Rb O O O O Nb O", "tags": "0010011010001101100100001001101110110010011110000110110111001001011101011112112111121122221212222122122211212111212211221112211122121222112221121111111111111111", "positions_angstrom": [[9.808, 4.388, 6.28], [6.827, 3.411, 8.074], [9.573, 6.625, 12.348], [0.954, 9.727, 6.728], [6.502, 7.398, 5.732], [4.954, 6.954, 10.13], [2.976, 4.442, 9.438], [2.878, 5.903, 8.636], [8.588, 7.506, 10.07], [0.759, 0.532, 5.742], [5.803, 4.938, 6.284], [9.678, 7.114, 7.736], [5.006, 8.68, 12.302], [3.403, 1.637, 11.945], [9.866, 4.404, 7.895], [2.916, 8.328, 9.368], [9.299, 1.448, 12.398], [4.779, 7.23, 7.569], [6.358, 0.833, 6.716], [1.927, 3.937, 16.212], [8.28, 4.0, 5.886], [10.03, 7.358, 6.173], [0.396, 3.266, 5.788], [7.738, 0.859, 7.615], [6.378, 4.599, 10.49], [0.888, 8.255, 6.047], [6.811, 3.658, 6.478], [9.927, 6.93, 10.835], [2.3, 9.795, 11.479], [4.859, 0.7, 7.432], [10.472, 4.175, 9.354], [2.907, 7.193, 11.715], [5.369, 3.451, 12.652], [3.263, 0.778, 7.866], [5.84, 3.51, 9.386], [5.168, 6.007, 12.5], [3.914, 7.117, 8.912], [10.159, 9.804, 7.75], [4.381, 2.848, 11.514], [6.037, 6.415, 6.927], [4.265, 3.652, 8.893], [3.364, 4.104, 11.039], [5.491, 2.249, 10.4], [1.538, 3.764, 9.218], [4.588, 7.307, 11.72], [0.844, 1.93, 6.593], [7.196, 6.24, 8.086], [6.655, 10.052, 5.735], [10.175, 5.834, 5.606], [0.98, 1.436, 10.864], [10.455, 5.578, 10.149], [2.39, 1.992, 7.156], [0.579, 8.047, 10.718], [2.441, 0.789, 10.916], [7.415, 8.677, 6.129], [1.02, 7.507, 14.395], [9.666, 3.126, 10.274], [3.158, 0.873, 9.469], [9.21, 0.554, 8.262], [8.287, 7.394, 8.504], [9.846, 1.627, 10.947], [6.299, 2.237, 5.871], [8.869, 8.301, 5.485], [2.167, 8.323, 10.823], [10.222, 1.77, 7.792], [7.562, 5.051, 12.893], [1.68, 2.45, 15.565], [6.169, 4.807, 12.133], [7.6, 8.695, 7.771], [9.116, 0.577, 9.87], [2.43, 9.941, 7.396], [8.452, 6.317, 13.519], [3.52, 2.73, 20.148], [10.593, 5.593, 20.654], [7.171, 5.553, 20.71], [7.152, 9.103, 24.344], [7.203, 4.167, 19.229], [3.693, 8.114, 20.514], [3.654, 9.106, 24.345], [10.65, 2.853, 20.481], [1.948, 5.235, 18.954], [10.369, 9.198, 18.261], [1.72, 10.39, 18.852], [5.399, 6.7, 22.341], [8.858, 5.475, 18.729], [5.399, 8.314, 18.597], [5.397, 2.703, 23.917], [10.65, 6.664, 24.302], [1.901, 9.425, 22.532], [3.65, 3.851, 24.355], [10.726, 8.014, 19.913], [7.148, 1.41, 24.288], [5.542, 5.552, 18.703], [3.651, 10.54, 22.812], [1.893, 1.455, 22.332], [7.153, 10.541, 22.815], [5.396, 1.45, 22.332], [5.489, 0.261, 18.771], [10.652, 10.545, 22.818], [10.652, 9.108, 24.35], [7.176, 2.769, 20.613], [5.402, 9.423, 22.526], [8.901, 1.454, 22.336], [5.402, 7.957, 23.922], [1.738, 1.483, 20.214], [8.958, 1.583, 20.214], [1.898, 2.703, 23.922], [3.864, 4.298, 18.913], [7.145, 3.851, 24.345], [1.983, 6.88, 20.139], [8.928, 6.912, 20.172], [10.594, 4.233, 18.994], [8.903, 7.957, 23.923], [7.14, 8.069, 20.556], [7.149, 5.291, 22.821], [3.649, 5.292, 22.828], [5.397, 6.941, 20.24], [7.721, 7.611, 13.997], [1.901, 7.959, 23.927], [10.649, 1.412, 24.293], [3.49, 10.237, 17.052], [3.622, 0.226, 20.526], [5.575, 3.048, 18.671], [10.651, 5.294, 22.828], [8.904, 6.703, 22.34], [1.893, 0.938, 16.996], [10.569, 0.328, 20.725], [7.191, 0.296, 20.704], [8.901, 4.177, 22.535], [8.905, 9.426, 22.53], [3.77, 5.561, 20.646], [3.651, 6.664, 24.298], [8.849, 0.155, 18.659], [3.647, 1.409, 24.283], [1.9, 4.178, 22.54], [7.154, 6.661, 24.293], [7.106, 9.516, 19.169], [3.31, 3.923, 17.027], [5.396, 4.174, 22.53], [8.899, 2.705, 23.922], [10.648, 3.854, 24.354], [5.364, 1.663, 20.183], [1.389, 2.382, 18.347], [1.897, 6.706, 22.344], [10.575, 7.538, 16.97], [7.065, 6.799, 16.578], [9.138, 2.314, 15.956], [9.905, 9.613, 13.917], [2.524, 7.984, 18.392], [6.874, 10.359, 11.709], [8.555, 8.187, 18.476], [1.01, 3.99, 12.851], [3.684, 9.421, 18.887], [3.713, 8.235, 14.921], [8.83, 2.979, 18.633], [10.835, 10.368, 16.567], [1.998, 5.17, 15.122], [10.986, 4.46, 16.884], [0.441, 6.357, 15.598], [9.336, 5.615, 14.734]]}, "run_times": ["melt and quench of 2 cells with the learned potential PET-MAD, 64 runs (160 atoms): 2,134 to 6,205 s each on 4 vCPUs (AMD EPYC, Intel Xeon).", "r²SCAN relaxation, 126 runs (160 atoms): 122 to 906 s each on 16 vCPUs (AMD EPYC, Intel Xeon).", "HSE06 single point, 4 runs (160 atoms): 405 to 897 s each on 16 vCPUs (AMD EPYC, Intel Xeon)."]}